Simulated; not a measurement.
{"series": "The residual resistivity of Mo (bcc) with I on sites of Mo", "what_changes": "their number", "about": "These values are gathered from the members' own records, and the series may have further members that aren't given here. A pair of members is compared in the methods that have both. The methods disagree on it if two put it in opposite orders, each by more than any stated margin, and it's otherwise too close to tell if one is within that margin. Signs are counted likewise. A percentage is null where the mean size is within the margin. Agreement between methods doesn't show that they're right.", "quantities": [{"quantity": "the residual resistivity, in µΩ·cm", "methods_and_checks": ["The Kubo–Greenwood formula on plane-wave DFT in VASP, with our own extrapolation from an added scattering rate η to none, in three random supercells of about 200 sites, with their atoms at rest after relaxations by a learned potential and then PBEsol. The cells' scatter leaves a value unsure by several per cent or more, in all the methods alike, so close members' order is unsure. We didn't calculate whether a crystal would hold so much disorder. We compared about 680 of our results with about 3 defects for each 100 sites, in PBEsol, with the dilute limit by another method and program, which they needn't match exactly. In hosts with ample carriers, about 530 defects with no spin gave a median of 0.99 times that limit, with four fifths between 0.78 and 1.22 times, and all between 0.3 and 2.5. Another 70 weak scatterers, whose limit is under 5 µΩ·cm, gave 0.8 to 2.3 times, and 34 that were run with spin 0.2 to 1.9. In semimetals and other hosts with few carriers, 46 gave 0.1 to 3.3 times. That leaves out the cases that we call unresolved and ten whose guests lay in another place, and no larger amount was compared. The functionals share these errors, so their spread is no bound on them. This method narrowly passed its lab check on crystals. r²SCAN (or PBEsol, for three with moments) was off by a factor of 1.32 on average, where our limit for passing is 1.35, against the measured residual resistivities of 21 crystals with 2 to 26% of vacancies or solutes. It gave 0.6 to 1.3 times the measured value, but 3.5 times for one nitride whose perfect crystal is unstable. It put in the right order all ten pairs that differ only in amount, and whose measured values differ by over 20%. None had interstitials or exchanged atoms, and none was of NiAl, TiN, Ru, Mo, Rh or Ir."], "members": [{"member": "3.0 for each 100 of all its sites", "r²SCAN": 27.9, "PBEsol": 26.7, "LDA": 26.4}, {"member": "6.0 for each 100 of all its sites", "r²SCAN": 50.2, "PBEsol": 48.1, "LDA": 47.4}], "agreement": {"margin": 2.0, "all methods": {"on_each_member's_sign": {"agree": 2, "disagree": 0}, "on_each_pair's_order": {"agree": 1, "disagree": 0}}, "PBEsol against r²SCAN": {"on_each_member's_sign": {"agree": 2, "disagree": 0}, "on_each_pair's_order": {"agree": 1, "disagree": 0}, "mean_difference": -1.65, "mean_absolute_difference_as_percent_of_the_mean_size": 4.2, "mean_absolute_difference_in_changes_between_members_as_percent_of_their_mean_size": 4.0}, "LDA against r²SCAN": {"on_each_member's_sign": {"agree": 2, "disagree": 0}, "on_each_pair's_order": {"agree": 1, "disagree": 0}, "mean_difference": -2.15, "mean_absolute_difference_as_percent_of_the_mean_size": 5.5, "mean_absolute_difference_in_changes_between_members_as_percent_of_their_mean_size": 5.8}}}]}